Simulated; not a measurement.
{"formula": "Mg5Ag2", "space_group": "C2/c", "property": "Bader charges", "method": {"name": "r²SCAN, with Bader's analysis of the density", "program": "our DFT code", "known_error": "In our tests on over 100 crystals, our DFT code's and VASP's mean charges of an element differed by 0.01 e in the median, and by about 0.3 e at most, in perchlorates, where our DFT code's match a calculation with all the electrons."}, "notes": ["Sites are numbered by element in the order of the structure's list, and are given only where an element's atoms differ by 0.05 e or more.", "A Bader charge is not an oxidation state: in a salt it's usually smaller, and in an alloy it also counts how the atoms share the space.", "Our own script averages the atoms' charges, and gives any maximum of the density on a bond between two like atoms of a non-metal or metalloid to those atoms.", "Electrons between the atoms, as in an electride, count as an atom's unless the density has a maximum there."], "structure": {"cell": {"a": 13.752, "b": 5.152, "c": 7.939, "beta": 97.47}, "sites": [["Mg", "4e", 0, 0.2496, 0.25], ["Mg", "8f", 0.121, 0.1842, 0.9489], ["Mg", "8f", 0.2175, 0.3402, 0.3213], ["Ag", "8f", 0.0859, 0.3137, 0.5957]], "relaxed_in": "r²SCAN", "starting_structure": "a calculated one from the Alexandria database"}, "values": {"mean_charges_e": {"Mg": 1.31, "Ag": -3.27}, "charges_of_unlike_sites_e": {"Mg1": 1.42, "Mg2": 1.34, "Mg3": 1.22}, "mean_basin_volumes_Å3": {"Mg": 9.0, "Ag": 47.2}}, "ground_state": {"method": "r²SCAN", "program": "our DFT code", "energy_above_hull_meV_per_atom": 29, "magnetic_order": "none"}, "run_times": {"this_property": ["Our DFT code, r²SCAN single point with Bader charges (14 atoms, 360 k-points): 33 s on 16 vCPUs (Intel Xeon)."]}}